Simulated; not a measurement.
{"formula": "RbSr2LaBr8", "space_group": "P2/m", "property": "refractive index and optical absorption", "method": {"name": "r²SCAN+rVV10 by independent particles, moved to HSE06's gap, without excitons, local fields, phonons or spin–orbit coupling", "program": "dft", "known_error": "In our tests on 54 crystals with direct gaps over 1.2 eV, it missed the refractive index measured below the gap by 3% on average, while Abbe numbers were about a quarter too high, and absorption near the edge was often only half the measured."}, "notes": ["r²SCAN+rVV10 misplaces the f levels of La, so the transitions from or to them are unreliable.", "The onsets rest on HSE06's gap, which is too narrow in such halides, and leave out excitons, which lower a real edge and so take back part of that error. In our tests on five, that gap lay from 1.5 eV under the measured edge of absorption to 0.3 above it.", "Coordinates of k are in the reciprocal axes of the conventional cell.", "The remaining notes are on the crystal's structure and ground state.", "The gap of a halide in r²SCAN+rVV10 is typically 25 to 35% too narrow, by our tests."], "caution": "Some of these results are doubtful; see the notes after them.", "values": {"refractive_index_at_long_wavelengths": 1.7, "electronic_permittivity": 2.88, "refractive_index_at_589_nm": 1.73, "refractive_index_at_589_nm_by_polarisation": {"at 23° from c": 1.71, "at 23° from a": 1.73, "along b": 1.74}, "birefringence_at_long_wavelengths": 0.029, "birefringence_at_589_nm": 0.031, "abbe_number": 37, "onset_of_direct_absorption_at_1_per_μm_eV": 5.61, "onset_above_band_gap_eV": 0.4, "onset_of_direct_absorption_at_10_per_μm_eV": 6.02, "direct_absorption_at_589_nm_per_μm": 0, "efficiency_of_an_ideal_solar_cell_0.5_μm_thick_by_direct_absorption_percent": 0.0}, "structure": {"cell": {"a": 6.93, "b": 9.433, "c": 7.094, "beta": 90.06}, "sites": [["Rb", "1a", 0, 0, 0], ["Sr", "2l", 0.5, 0.2463, 0.5], ["La", "1b", 0, 0.5, 0], ["Br", "2m", 0.2557, 0, 0.6161], ["Br", "2n", 0.2489, 0.5, 0.6523], ["Br", "4o", 0.2561, 0.2803, 0.1461]], "relaxed_in": "r²SCAN+rVV10", "starting_structure": "a calculated one from the Alexandria database"}, "ground_state": {"method": "r²SCAN+rVV10", "program": "dft", "energy_above_hull_meV_per_atom": 99, "magnetic_order": "none"}, "notes_on_the_results": {"notes": ["Every transition is moved up by 1.28 eV, which makes the least direct gap 5.21 eV, as in HSE06. That is also its band gap, to within 0.02 eV.", "The transition across r²SCAN+rVV10's least direct gap, at a point near k = (0.1, 0.5, 0.22), is forbidden or nearly so: its Kane energy 2|p|²/m is under 0.01 eV. The first transition at that point whose mean Kane energy is 1 eV or more lies 1.35 eV higher.", "Direct absorption that is under 1 per μm, but can still matter in a thick piece, begins at the least direct gap of 5.21 eV.", "Some polarisation reaches 1 per μm at 5.35 eV, and at 5.64 eV all of them do, a spread of 0.29 eV. The first polarisation lies at 21° from a and the last at 21° from a, 43° apart. In between, the strongest absorption falls back to 0.13 per μm, at 5.50 eV.", "Up to 12 eV, the mean ε₂, smoothed by 0.1 eV, has a peak of 4.4 at 8.7 eV.", "Spin–orbit coupling, which is left out, narrows the least direct gap by 0.06 eV, and may move the onsets by as much."]}, "run_times": {"this_property": ["HSE06 single point with band energies (12 atoms, 12 k-points, bands at 7 k-points): 20 s on 16 vCPUs (Intel Xeon).", "r²SCAN+rVV10 single point with independent-particle optics (12 atoms, 36 k-points, 18-point k-mesh for the optics, 148 bands, k·p interpolation between the k-points): 1.9 min on 4 vCPUs (Intel Xeon).", "r²SCAN+rVV10 single point with independent-particle optics (12 atoms, 36 k-points, 1 k-point for the optics, 58 empty bands): 37 s on 4 vCPUs (Intel Xeon).", "Together these used 16 vCPU-minutes."]}}